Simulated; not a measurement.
{"formula": "HfTe2", "space_group": "P-3m1", "property": "sound speeds, the Debye temperature, and rough estimates of the thermal conductivity", "method": {"name": "Christoffel's equation for sound, starting from the crystal as relaxed in r²SCAN+D3", "program": "dft", "run_in": "r²SCAN+D3", "by_quantity": ["Debye temperature, longitudinal speed of sound, transverse speed of sound: r²SCAN+D3, from the elastic constants"], "in_general": "The elastic constants, from strained cells in the ground state's own method, give the speeds and the Debye temperature. Cahill's model gives the conductivity of a glass, and Slack's formula a rough one for the crystal, with no scattering calculated and the anharmonicity guessed from Poisson's ratio. In our test on 51 measured crystals, with r²SCAN's elastic constants, Slack's was typically off by a factor of 2.6, either way. The ground state's own program gives the stresses. Our own scripts fit the elastic constants to them, and apply the published formulas."}, "values": {"longitudinal_sound_speed_of_a_polycrystal_in_km/s": 2.65, "shear_sound_speed_of_a_polycrystal_in_km/s": 1.63, "Debye_mean_of_the_sound_speeds_in_km/s": 1.73, "highest_sound_speed_in_any_direction_in_km/s": 3.28, "lowest_sound_speed_in_any_direction_in_km/s": 1.26, "acoustic_impedance_of_a_polycrystal_in_MRayl": 20.6, "Debye_temperature_from_the_elastic_constants_in_K": 164, "least_lattice_thermal_conductivity_at_300_K_by_Cahill's_model_in_W/(m_K)": 0.33, "lattice_thermal_conductivity_at_300_K_by_Slack's_formula_in_W/(m_K)": null}, "structure": {"cell": {"a": 3.977, "c": 6.758}, "sites": [["Hf", "1a", 0, 0, 0], ["Te", "2d", "1/3", "2/3", 0.2576]], "relaxed_in": "r²SCAN+D3", "starting_structure": "a calculated one from the Materials Project"}, "notes_on_the_results": {"notes": ["Sound, from the elastic constants by the DFT code's r²SCAN+D3: in a polycrystal 2.65 km/s lengthwise and 1.63 in shear, from a bulk modulus of 27.1 GPa, a shear modulus of 20.8 GPa and a density of 7.78 g/cm³. Its acoustic impedance is 20.6 MRayl.", "The three waves' speeds in km/s are 3.27, 2.10 and 1.26 along a; 2.13, 1.29 and 1.29 along c. Over all directions they range from 1.26 to 3.28.", "Debye temperature: 164 K, from a mean speed of 1.73 km/s, which is over the single crystal's directions and weights the slowest waves most.", "Cahill's model gives 0.33 W/(m K) at 300 K for the conductivity that its lattice would have as a glass, which is roughly the least that it could have.", "In r²SCAN+D3 it is a metal, whose electrons carry and scatter heat, so Slack's estimate is left out."]}, "run_times": {"this_calculation": ["r²SCAN+D3 relaxation in a fixed cell for the elastic constants, 4 runs (3 atoms, 3,971 k-points): from 77 s (4 steps) to 2.7 min (5 steps) on 16 vCPUs, summing to 7.8 min."]}}